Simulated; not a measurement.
{"formula": "Tl2Te3", "space_group": "C2/c", "property": "dielectric response", "method": {"name": "r²SCAN perturbation theory for the field, and r²SCAN+rVV10 finite displacements for the vibrations, at 0 K", "program": "dft", "known_error": "In our tests against measurements, in r²SCAN, electronic permittivities of main-group and closed-shell compounds were typically 4% too high (65 crystals), and static ones over 40 were from 6 to 130% too high, the largest worst (8, mostly measured at room temperature)."}, "notes": ["In our tests on crystals that have gaps under 1.5 eV and no Pb or Bi, the electronic permittivity was up to 40% off.", "The indices and the reflectance, at normal incidence, hold well below the gap and above the vibrations, and the polarisability is by Clausius and Mossotti's relation. A single permittivity is a mean over directions, and the single index and the reflectance follow from the mean electronic permittivity. The principal indices are listed lowest first, and the birefringence is their spread.", "Tensors have x along a and y in the plane of a and b, and a Born tensor is that of the atom at its site's listed position, with a row for each direction of the field. An element's sites are numbered in the structure's order.", "The listed frequencies are harmonic, at Γ and transverse, with each degenerate set given once. Stability away from Γ wasn't calculated.", "The values leave out spin–orbit coupling.", "The remaining notes are on the crystal's structure and ground state.", "Without spin–orbit coupling, a narrow gap in r²SCAN+rVV10 of a compound of Sb, Te, Hg or Tl can be too wide as well as too narrow.", "With spin–orbit coupling a gap in r²SCAN+rVV10 is usually too narrow, so it needn't be nearer the real one than the gap without."], "caution": "Some of these results are doubtful; see the notes after them.", "structure": {"cell": {"a": 13.274, "b": 6.563, "c": 7.997, "beta": 106.7}, "sites": [["Tl", "8f", 0.107, 0.1559, 0.4493], ["Te", "4e", 0, 0.6389, 0.25], ["Te", "8f", 0.1822, 0.3557, 0.0786]], "relaxed_in": "r²SCAN+rVV10", "starting_structure": "a calculated one from the Materials Project"}, "values": {"static_permittivity": 65.5, "electronic_permittivity": 17.7, "ionic_permittivity": 47.8, "refractive_index": 4.21, "principal_refractive_indices": [3.931, 4.064, 4.609], "birefringence": 0.677, "reflectance_below_the_gap": 0.38, "electronic_polarisability_Å3_per_formula_unit": 33.8, "static_permittivity_tensor": [[72.0, 0, 34.0], [0, 42.2, 0], [34.0, 0, 82.3]], "electronic_permittivity_tensor": [[21.2, 0, 0.3], [0, 15.5, 0], [0.3, 0, 16.5]], "born_charges_e": [{"site": "Tl", "mean": 2.63, "tensor": [[2.26, -0.7, -0.28], [-0.71, 3.45, 0.27], [-0.42, -0.11, 2.17]]}, {"site": "Te1", "mean": -1.39, "tensor": [[-2.2, 0, 5.0], [0, -3.58, 0], [3.69, 0, 1.63]]}, {"site": "Te2", "mean": -1.93, "tensor": [[-1.16, -1.13, -2.22], [-1.17, -1.66, 0.38], [-1.43, 0.37, -2.98]]}], "infrared_active_frequencies_cm-1": [21, 26, 28, 34, 35, 53, 60, 68, 75, 80, 99, 107], "permittivity_that_each_adds": [15.0, 11.8, 0.89, 0.2, 4.26, 0.92, 6.84, 1.35, 0.06, 4.45, 2.03, 0.01], "other_optical_frequencies_cm-1": [25, 32, 32, 39, 40, 46, 62, 74, 80, 83, 89, 102, 116, 146, 147], "highest_polar_longitudinal_frequency_cm-1": 122}, "ground_state": {"method": "r²SCAN+rVV10", "program": "dft", "energy_above_hull_meV_per_atom": 0, "magnetic_order": "none"}, "notes_on_the_results": {"notes": ["The least direct gap is only 0.88 eV in r²SCAN+rVV10, whose gaps are usually too narrow, so the electronic permittivity and the figures that grow with it may be too large. In our tests r²SCAN's ε∞ was 7% above measurement in GaAs, but 29% in Cu₂O, whose band edge has d states.", "Of the 47.8 that the ions add to the mean permittivity, 15.0 comes from the vibration at 21 cm⁻¹ (kinetic energy 61% Tl and 39% Te), 11.8 from that at 26 cm⁻¹ (69% Tl and 31% Te) and 6.84 from that at 60 cm⁻¹ (64% Te and 36% Tl). The polar vibrations' mean frequency, weighted by what each adds and taken over inverse squares, is 29 cm⁻¹.", "The lowest optical vibration's kinetic energy is 61% Tl and 39% Te, and the highest one's 100% Te.", "The structure's symmetry forbids piezoelectricity.", "The remaining notes are on the crystal's structure and ground state.", "Only estimates put some other structures of this formula higher, so one may still be lower. They rest partly on a stored DFT result in the DFT code's r²SCAN, shifted by a fit to the scale of the DFT code's r²SCAN+rVV10, and partly on a structure that a learned potential relaxed, and DFT didn't."]}, "run_times": {"this_property": ["r²SCAN+rVV10 finite-difference Γ-point phonons with their ground state, 2 runs (10 atoms): 83 s (72 k-points) and 4.0 min (300 k-points) on 16 vCPUs (AMD EPYC).", "r²SCAN DFPT permittivity and Born charges with their ground state (10 atoms, 72 k-points, 6×6×6 k-mesh for the density and further k-points of its own for the field's response): 2.2 min on 16 vCPUs (AMD EPYC).", "Together these used 2.0 vCPU-hours."]}}